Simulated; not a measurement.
{"formula": "Li3Mg2ReO6", "space_group": "C2/m", "property": "effective masses", "method": {"name": "r²SCAN without spin–orbit coupling or phonons, as the bare bands' conductivity masses, averaged over each edge's carriers at 300 K", "program": "The DFT code and BoltzTraP2 26.3.1"}, "notes": ["A carrier's mass is the harmonic mean over directions.", "The distance to the next band is the least at one k-point, among the states within 0.1 eV of the edge.", "The masses are averaged over magnetic domains.", "Spin–orbit coupling on its heavy atoms can change the masses markedly.", "The moments are held in their order, which a real crystal may have lost at 300 K. Another order, even of nearly the same energy, can halve or double a heavy mass.", "The remaining notes are on the crystal's structure and ground state.", "The magnetic orders were compared without spin–orbit coupling, which is strong on Re, and can change which is lowest.", "r²SCAN can choose the wrong magnetic order, or give one to a crystal that really has none."], "caution": "Some of these results are doubtful; see the notes after them.", "values": {"electron_mass_mₑ": 8.0, "electron_masses_by_direction_mₑ": {"normal to the ab plane": 5.8, "along b": 6.7, "along a": 19}, "electron_density_of_states_mass_mₑ": 10, "effective_density_of_conduction_states_at_300_K_per_cm3": 8.2e+20, "distance_to_the_next_conduction_band_of_its_spin_eV": 0.66, "hole_mass_mₑ": 16, "hole_masses_by_direction_mₑ": {"at 20° from a": 11, "along b": 18, "at 20° from the normal to the ab plane": 25}, "hole_density_of_states_mass_mₑ": 20, "effective_density_of_valence_states_at_300_K_per_cm3": 2.2e+21, "distance_to_the_next_valence_band_of_its_spin_eV": 0.0}, "structure": {"cell": {"a": 5.146, "b": 8.949, "c": 5.109, "beta": 109.6}, "sites": [["Li", "2a", 0, 0, 0], ["Li", "4g", 0, 0.3293, 0], ["Mg", "4h", 0, 0.1679, 0.5], ["Re", "2d", 0, 0.5, 0.5], ["O", "4i", 0.2589, 0, 0.7251], ["O", "8j", 0.2371, 0.3396, 0.7321]], "relaxed_in": "r²SCAN", "starting_structure": "a calculated one from the Open Quantum Materials Database"}, "ground_state": {"method": "r²SCAN", "program": "dft", "energy_above_hull_meV_per_atom": 47, "magnetic_order": "antiferromagnetic"}, "notes_on_the_results": {"notes": ["The gap of these bands, 0.48 eV, is well under HSE06's, 1.71, but HSE06 can overstate the gaps of such compounds, so either may be the nearer.", "The real crystal may be a metal, without these band edges.", "The magnetic cell is twice as large as the crystal's primitive cell. That folds the bands, so the next band can be the same one, brought from another wavevector.", "The remaining notes are on the crystal's structure and ground state.", "In its magnetic order, a distortion strains the crystal by up to 0.7% and shifts atoms by up to 0.05 Å, which is averaged out in the structure that is given.", "Without a U, the gap in r²SCAN of a compound with moments on an open d shell can be several times too narrow."], "on_the_method": {"known_error": "We have no test on magnets or on bands as narrow as its electrons' and holes', whose masses depend strongly on the functional, and whose real carriers often hop as small polarons."}}, "run_times": {"this_property": ["r²SCAN single point with band energies, 5 runs (24 atoms, 192 k-points, spin-polarised): from 30 s (bands at 2 k-points) to 69 s (bands at 320 k-points) on 16 vCPUs (Intel Xeon), summing to 4.2 min.", "BoltzTraP2, band interpolation and Boltzmann transport (24 atoms, 6 bands, 400 irreducible k-points): 5 s on 4 vCPUs (AMD EPYC).", "Together these used 67 vCPU-minutes."]}}